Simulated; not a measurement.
{"material": "amorphous Si₅₉C₄₁ at 2.449 g/cm³", "family": "covalent amorphous films", "design": {"base": "Si", "second": "C", "second_percent": 41, "third": null, "third_percent": 0, "fourth": null, "fourth_percent": 0, "packing": 97}, "nominal_atomic_percent": {"C": 41.0, "Si": 59.0}, "method": "One cell of this glass, which learned potentials quenched from the melt and DFT then relaxed. One cell's values scatter about the glass's. Springs hindered gas molecules from forming while it was hot, and where there is Si they also hinder any O from bonding to C or H. The density is an input. So fast a quench leaves far more dangling bonds than a real film has, and the composition may really crystallise or unmix. VASP then calculated the cells in r²SCAN+rVV10 at one k-point, without spin. A cell counts as relaxed if no force is over 0.15 eV/Å. A learned potential proposes how the ions follow a strain or a field, and directions in which it slides are pinned. That can leave one cell's modulus a fifth too high. The moduli are Voigt's averages, an upper bound. Neighbours are counted within 0.4 Å of the sum of their covalent radii but not across four-membered rings, and their means are over the atoms other than hydrogen. The mean bond length averages each kind of bond's median, and leaves out bonds to hydrogen. The formation energy is from the elements' crystals and molecules, whose runs had their own cutoff and k-meshes, with no correction. The electrons' responses are plain r²SCAN's. The spectrum is of independent electrons on a finer mesh, with the empty bands raised by HSE06's shift. The index is at 633 nm, from ε∞ in a finite field, with that spectrum's dispersion. A defect's absorption can pull a cell's index below √ε∞.", "check_against_measurements": {"summary": "Against measurements on deposited films, at their measured densities, this method's mean error, and its root-mean-square error in a change, were: Young's modulus 15% high and 31% (9 cases, and 4 with no value); index 31% high and 76% (10 cases, and 7 with no value); dielectric constant κ 4% low and 23% (13 cases, and 1 with no value). Over amorphous materials of all sorts, they were 1% high and 2% for 50 bond lengths, and 1% high and 13% for 53 coordination numbers. The index did no better than predicting no change. No formation energy or thermal conductivity was compared.", "properties": {"Young's modulus": {"bar": "missed, with an error in a change of 31%, against a bar of 22% and 143% for predicting no change", "least_change_taken_as_resolved": "37%"}, "dielectric constant κ": {"bar": "missed, with an error in a change of 23%, against a bar of 15% and 40% for predicting no change", "least_change_taken_as_resolved": "27%"}, "mean bond length": {"bar": "missed, with an error in a change of 2.7% among films, against a bar of 2% and 22% for predicting no change", "least_change_taken_as_resolved": "4%"}, "mean coordination number": {"bar": "missed, with an error in a change of 13% (15% among films), against a bar of 10% and 69% for predicting no change", "least_change_taken_as_resolved": "17%"}}, "failed": {"refractive index": "an error in a change of 76%, against a bar of 3.5% and 18% for predicting no change"}}, "atoms_in_the_cell": {"C": 41, "Si": 59}, "density_g_per_cm3": 2.449, "youngs_modulus_gpa": 185.855, "mean_coordination": 3.82, "mean_bond_length_angstrom": 2.009, "formation_energy_ev_per_atom": 0.315, "pressure_gpa": -9.907, "static_dielectric_constant": 14.247, "refractive_index": 3.331, "bulk_modulus_gpa": 83.743, "shear_modulus_gpa": 82.229, "electronic_dielectric_constant": 10.002, "hse06_gap_between_levels_at_gamma_ev": 0.988, "failures": [], "structure_from_the_learned_potential": {"cubic_cell_side_angstrom": 11.338, "positions_angstrom": {"C": [[6.925, 1.864, 5.678], [5.02, 8.947, 3.479], [6.636, 6.352, 4.525], [11.164, 4.69, 7.593], [9.016, 7.862, 1.095], [7.98, 4.641, 6.223], [1.462, 2.355, 8.311], [11.152, 9.75, 10.908], [6.066, 3.674, 8.679], [0.323, 7.273, 1.29], [7.776, 6.24, 9.828], [3.41, 7.245, 1.256], [0.955, 9.599, 8.002], [3.216, 4.65, 7.968], [2.895, 10.158, 1.085], [6.202, 6.976, 1.359], [9.037, 1.207, 3.961], [1.123, 2.962, 0.198], [1.656, 7.11, 8.754], [4.827, 4.604, 2.554], [9.805, 2.237, 7.004], [10.618, 4.23, 9.046], [9.588, 0.975, 0.869], [5.605, 6.631, 7.664], [3.882, 9.158, 6.802], [5.571, 11.221, 11.301], [4.972, 4.184, 5.722], [7.664, 10.321, 2.217], [3.632, 6.595, 5.102], [6.015, 8.232, 0.34], [6.063, 10.319, 8.228], [8.054, 10.408, 10.169], [3.854, 8.949, 9.633], [6.724, 2.056, 2.058], [3.595, 1.735, 1.681], [10.2, 7.262, 8.789], [10.735, 9.984, 2.909], [2.719, 0.486, 10.276], [4.488, 5.878, 10.467], [2.302, 8.835, 3.88], [10.491, 1.161, 9.619]], "Si": [[7.918, 4.932, 4.262], [9.9, 4.001, 6.326], [6.563, 0.155, 9.704], [8.287, 8.603, 2.704], [2.516, 8.723, 8.187], [3.011, 1.202, 8.547], [0.153, 6.541, 7.585], [4.709, 5.886, 1.147], [7.517, 2.103, 3.818], [11.128, 6.921, 5.167], [3.706, 2.848, 5.186], [3.828, 8.516, 5.006], [5.38, 0.833, 5.289], [9.707, 5.745, 9.89], [2.903, 2.141, 11.246], [9.347, 0.059, 2.565], [0.187, 8.538, 9.311], [1.931, 6.964, 4.146], [8.048, 2.194, 0.698], [3.901, 10.501, 10.839], [3.426, 3.276, 2.792], [7.564, 7.201, 0.109], [1.068, 10.286, 3.903], [6.522, 3.503, 6.576], [10.178, 6.381, 0.923], [9.481, 2.61, 8.86], [4.56, 10.942, 7.152], [10.346, 4.887, 4.111], [0.998, 3.732, 9.806], [2.617, 5.579, 9.47], [7.25, 2.478, 9.639], [1.787, 3.719, 7.107], [9.708, 11.087, 10.598], [8.373, 7.428, 8.352], [5.304, 0.883, 1.584], [10.762, 8.829, 1.219], [1.8, 6.414, 1.76], [2.394, 0.298, 2.139], [4.99, 5.435, 4.319], [11.242, 1.54, 0.079], [3.4, 8.804, 2.309], [6.015, 5.562, 9.239], [6.354, 7.615, 3.163], [1.36, 4.062, 1.809], [8.767, 1.124, 5.798], [5.1, 8.624, 8.149], [1.35, 10.889, 11.302], [9.283, 10.242, 6.36], [7.19, 6.393, 6.462], [6.672, 3.956, 2.266], [5.913, 10.648, 3.244], [0.27, 10.603, 6.671], [11.313, 1.306, 7.851], [9.877, 8.887, 4.364], [7.854, 9.705, 8.357], [4.218, 3.223, 8.877], [6.897, 9.937, 0.44], [4.304, 7.718, 10.928], [4.206, 5.639, 6.722]]}}, "structure_relaxed_by_dft": {"cubic_cell_side_angstrom": 11.338, "positions_angstrom": {"C": [[6.914, 1.855, 5.705], [5.016, 8.934, 3.482], [6.671, 6.352, 4.512], [11.182, 4.684, 7.59], [9.005, 7.885, 1.058], [8.003, 4.645, 6.202], [1.474, 2.355, 8.323], [11.158, 9.757, 10.909], [6.065, 3.666, 8.658], [0.313, 7.284, 1.315], [7.771, 6.241, 9.789], [3.396, 7.242, 1.243], [0.928, 9.562, 7.975], [3.198, 4.655, 7.961], [2.894, 10.166, 1.075], [6.207, 6.956, 1.341], [9.047, 1.225, 3.999], [1.137, 2.973, 0.217], [1.657, 7.114, 8.75], [4.869, 4.602, 2.532], [9.785, 2.228, 7.049], [10.636, 4.233, 9.061], [9.586, 1.001, 0.886], [5.6, 6.64, 7.66], [3.88, 9.135, 6.798], [5.57, 11.229, 11.303], [4.988, 4.194, 5.728], [7.663, 10.332, 2.228], [3.636, 6.573, 5.085], [5.998, 8.239, 0.332], [6.039, 10.374, 8.235], [8.045, 10.404, 10.17], [3.844, 8.946, 9.632], [6.698, 2.015, 2.104], [3.596, 1.758, 1.646], [10.184, 7.269, 8.773], [10.729, 10.009, 2.914], [2.733, 0.487, 10.256], [4.477, 5.86, 10.463], [2.292, 8.822, 3.874], [10.521, 1.155, 9.638]], "Si": [[7.945, 4.916, 4.243], [9.883, 3.988, 6.362], [6.562, 0.177, 9.723], [8.297, 8.6, 2.685], [2.505, 8.715, 8.191], [3.014, 1.19, 8.523], [0.161, 6.551, 7.584], [4.706, 5.877, 1.123], [7.476, 2.009, 3.841], [11.152, 6.912, 5.164], [3.699, 2.881, 5.18], [3.833, 8.505, 4.998], [5.356, 0.832, 5.285], [9.705, 5.749, 9.856], [2.934, 2.156, 11.208], [9.333, 0.08, 2.58], [0.171, 8.54, 9.299], [1.939, 6.942, 4.142], [8.0, 2.248, 0.732], [3.914, 10.503, 10.82], [3.431, 3.294, 2.778], [7.535, 7.217, 0.068], [1.046, 10.257, 3.943], [6.532, 3.508, 6.589], [10.187, 6.469, 0.794], [9.498, 2.612, 8.898], [4.531, 10.922, 7.123], [10.381, 4.828, 4.154], [1.011, 3.748, 9.831], [2.615, 5.595, 9.478], [7.25, 2.488, 9.644], [1.769, 3.727, 7.126], [9.699, 11.105, 10.601], [8.351, 7.446, 8.328], [5.282, 0.856, 1.585], [10.771, 8.867, 1.242], [1.797, 6.42, 1.781], [2.515, 0.279, 2.193], [5.015, 5.434, 4.322], [11.266, 1.527, 0.114], [3.402, 8.791, 2.312], [5.999, 5.557, 9.226], [6.363, 7.609, 3.135], [1.354, 4.093, 1.827], [8.757, 1.123, 5.838], [5.089, 8.621, 8.165], [1.365, 10.865, 11.283], [9.278, 10.228, 6.372], [7.188, 6.405, 6.447], [6.696, 3.917, 2.294], [5.89, 10.635, 3.241], [0.275, 10.63, 6.679], [11.332, 1.3, 7.864], [9.883, 8.874, 4.367], [7.835, 9.707, 8.356], [4.208, 3.206, 8.859], [6.889, 9.929, 0.442], [4.295, 7.711, 10.921], [4.204, 5.645, 6.726]]}}, "run_times": ["melt and quenches on learned NEPs in LAMMPS, and an anneal on PET-MAD-S 1.6, 6 runs (100 atoms): 4,509 to 6,367 s each on 4 vCPUs (AMD EPYC).", "r²SCAN+rVV10 relaxation in VASP, 6 runs (100 atoms): 355 to 939 s each on 16 vCPUs (AMD EPYC).", "r²SCAN response to a field in VASP, 3 runs (100 atoms): 661 to 1,560 s each on 16 vCPUs (AMD EPYC, Intel Xeon).", "r²SCAN+rVV10 force constants in VASP, 3 runs (100 atoms): 369 to 633 s each on 16 vCPUs (AMD EPYC, Intel Xeon).", "r²SCAN+rVV10 elastic constants in VASP, 6 runs (100 atoms): 544 to 1,054 s each on 16 vCPUs (AMD EPYC, Intel Xeon).", "HSE06 levels in VASP, 4 runs (100 atoms): 95 to 173 s each on 16 vCPUs (AMD EPYC, Intel Xeon).", "r²SCAN optical spectrum in VASP, 4 runs (100 atoms): 308 to 434 s each on 16 vCPUs (AMD EPYC, Intel Xeon).", "r²SCAN response to a field in VASP, with no result: 74 s on 16 vCPUs (AMD EPYC)."]}